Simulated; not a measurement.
{"formula": "Rh4ZnB3", "space_group": "Pmmm", "property": "relaxed structure and formation energy", "method": {"name": "r²SCAN", "program": "dft", "known_error": "On alloys and other crystals with few anions or none in our tests, it missed measured formation enthalpies by 0.05 eV per atom and volumes by 1.5% on average. Its competing phases and elements may have used any of our builds. Put on one zero, their energies agreed within 0.13 meV per atom in nine of ten, but about one magnetic run in fifty ended in another state."}, "notes": ["A learned potential took the relaxation's first steps, and DFT finished it. No distortion of lower symmetry was looked for, except any that an order of spins or orbitals brings, so the crystal may be unstable against one.", "The hull is built from a list of measured and predicted phases of these elements, in the same method. Most of those were relaxed by a learned potential and then loosely by DFT, which in a few left the potential's cell as it was.", "In our tests the cohesive energies of 22 transition metals missed by 0.4 eV per atom on average, and a compound carries its elements' errors in proportion.", "The states at the Fermi level are averaged over about 0.1 eV.", "A label such as Rh1 counts that element's sites, in the structure's order.", "The formation energy is relative to fcc Rh, hcp Zn and α-rhombohedral B.", "Our list of phases has no other structure of this formula, so none was compared."], "values": {"formation_energy_eV_per_atom": -0.411, "energy_above_hull_meV_per_atom": 47, "cohesive_energy_eV_per_atom": 5.64, "band_gap_eV": 0.0, "states_at_fermi_level_per_eV_per_atom": 0.27, "unenhanced_sommerfeld_coefficient_mJ_per_K2_per_mol_of_atoms": 0.64, "density_g_per_cm3": 9.51, "volume_Å3_per_atom": 11.12, "magnetic_order": "none", "dimensions_of_bonding": 3, "is_polar": false, "nearest_neighbours_Å": {"Rh–B": 2.09, "Rh–Zn": 2.71}, "neighbours": {"Rh1": "4 B (2 at 2.09 and 2 at 2.11 Å) and 8 Rh at 2.78 to 2.89 Å", "Rh2": "4 B at 2.18 Å, 4 Zn at 2.71 Å and 6 Rh (2 at 2.78, 2 at 2.82 and 2 at 2.88 Å)", "Rh3": "6 B (2 at 2.20 and 4 at 2.22 Å) and 8 Rh at 2.78 to 2.92 Å [RhB₆ trigonal prism]", "Rh4": "4 B at 2.15 Å, 4 Zn at 2.74 Å and 6 Rh (2 at 2.78, 2 at 2.82 and 2 at 2.92 Å)", "Zn1": "8 Rh at 2.74 Å, 2 B at 2.74 Å and 4 Zn (2 at 2.78 and 2 at 2.82 Å)", "Zn2": "8 Rh at 2.71 Å, 2 B at 2.78 Å and 4 Zn (2 at 2.78 and 2 at 2.82 Å)", "B1 and B3": "6 Rh at 2.11 to 2.20 Å and 1 Zn at 2.74 to 2.78 Å", "B2": "6 Rh (2 at 2.09 and 4 at 2.22 Å)"}, "lowest_mixture_of_other_formulas": [{"formula": "RhB", "space_group": "P6_3/mmc", "share_of_atoms": 0.5, "formation_energy_eV_per_atom": -0.435, "structure_is_from": "the Materials Project"}, {"formula": "Rh2ZnB", "space_group": "Cmcm", "share_of_atoms": 0.5, "formation_energy_eV_per_atom": -0.48, "structure_is_from": "OQMD"}], "energy_above_that_mixture_meV_per_atom": 47}, "structure": {"cell": {"a": 2.78, "b": 2.818, "c": 22.712}, "sites": [["Rh", "2q", 0, 0, 0.3076], ["Rh", "2r", 0, 0.5, 0.4183], ["Rh", "2s", 0.5, 0, 0.196], ["Rh", "2t", 0.5, 0.5, 0.0833], ["Zn", "1a", 0, 0, 0], ["Zn", "1d", 0.5, 0, 0.5], ["B", "2q", 0, 0, 0.1207], ["B", "2r", 0, 0.5, 0.2399], ["B", "2s", 0.5, 0, 0.3778]], "relaxed_in": "r²SCAN", "before_relaxation": {"source": "a calculated one, made by putting other elements into a structure from the Materials Project or the Crystallography Open Database and relaxing it with the learned potential PET-OMat", "space_group": "Pmmm", "cell": {"a": 2.794, "b": 2.828, "c": 22.956}, "sites": [["Rh", "2q", 0, 0, 0.3076], ["Rh", "2r", 0, 0.5, 0.4178], ["Rh", "2s", 0.5, 0, 0.1959], ["Rh", "2t", 0.5, 0.5, 0.084], ["Zn", "1a", 0, 0, 0], ["Zn", "1d", 0.5, 0, 0.5], ["B", "2q", 0, 0, 0.1217], ["B", "2r", 0, 0.5, 0.2401], ["B", "2s", 0.5, 0, 0.3776]]}}, "notes_on_the_results": {"notes": ["The relaxed crystal is itself among the listed phases, one built by analogy with a form of Ir₄ZnB₃.", "No lower state came from starting with parallel spins."]}, "run_times": {"relaxation_and_ground_state": ["r²SCAN single point, 2 runs (16 atoms): 10 s (180 k-points, light settings) and 11 s (56 k-points, spin-polarised) on 4 vCPUs (AMD EPYC).", "r²SCAN single point, 3 runs (16 atoms): from 14 s (540 k-points) to 15 s (180 k-points, spin-polarised, light settings) on 16 vCPUs (Intel Xeon), summing to 43 s.", "r²SCAN relaxation, 2 runs (16 atoms): 12 s (540 k-points, 4 steps) and 34 s (220 k-points, 6 steps) on 16 vCPUs.", "r²SCAN single point with band energies (16 atoms, 242 k-points, bands at 248 k-points): 12 s on 16 vCPUs (AMD EPYC).", "Together these used 28 vCPU-minutes."]}}